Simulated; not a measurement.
{"formula": "LaNiC2", "space_group": "Amm2", "property": "sound speeds, the Debye temperature, and rough estimates of the thermal conductivity", "method": {"name": "Christoffel's equation for sound, starting from the crystal as relaxed in optB88-vdW", "program": "VASP 6.6.1", "run_in": "optB88-vdW", "by_quantity": ["Debye temperature, longitudinal speed of sound, transverse speed of sound: optB88-vdW, from the elastic constants"], "in_general": "The elastic constants, from strained cells in the ground state's own method, give the speeds and the Debye temperature. Cahill's model gives the conductivity of a glass, and Slack's formula a rough one for the crystal, with no scattering calculated and the anharmonicity guessed from Poisson's ratio. In our test on 51 measured crystals, with r²SCAN's elastic constants, Slack's was typically off by a factor of 2.6, either way. The ground state's own program gives the stresses. Our own scripts fit the elastic constants to them, and apply the published formulas."}, "values": {"longitudinal_sound_speed_of_a_polycrystal_in_km/s": 6.01, "shear_sound_speed_of_a_polycrystal_in_km/s": 3.4, "Debye_mean_of_the_sound_speeds_in_km/s": 3.76, "highest_sound_speed_in_any_direction_in_km/s": 6.71, "lowest_sound_speed_in_any_direction_in_km/s": 3.05, "acoustic_impedance_of_a_polycrystal_in_MRayl": 39.5, "Debye_temperature_from_the_elastic_constants_in_K": 465, "least_lattice_thermal_conductivity_at_300_K_by_Cahill's_model_in_W/(m_K)": 1.06, "lattice_thermal_conductivity_at_300_K_by_Slack's_formula_in_W/(m_K)": null}, "structure": {"cell": {"a": 3.983, "b": 4.564, "c": 6.163}, "sites": [["La", "2a", 0, 0, 0], ["Ni", "2b", 0.5, 0, 0.3865], ["C", "4e", 0.5, 0.1488, 0.6975]], "relaxed_in": "optB88-vdW", "starting_structure": "a calculated one from the Materials Project"}, "notes_on_the_results": {"notes": ["Sound, from the elastic constants by VASP's optB88-vdW: in a polycrystal 6.01 km/s lengthwise and 3.40 in shear, from a bulk modulus of 135 GPa, a shear modulus of 76.1 GPa and a density of 6.57 g/cm³. Its acoustic impedance is 39.5 MRayl.", "The three waves' speeds in km/s are 5.31, 3.44 and 3.13 along a; 6.65, 3.93 and 3.13 along b; 5.94, 3.93 and 3.44 along c. Over all directions they range from 3.05 to 6.71.", "Debye temperature: 465 K, from a mean speed of 3.76 km/s, which is over the single crystal's directions and weights the slowest waves most.", "Cahill's model gives 1.06 W/(m K) at 300 K for the conductivity that its lattice would have as a glass, which is roughly the least that it could have.", "In optB88-vdW it is a metal, whose electrons carry and scatter heat, so Slack's estimate is left out."]}, "run_times": {"this_calculation": ["The learned potential PET-OMat, finite-difference Hessian to precondition DFT's relaxation, 6 runs (4 atoms): 8 to 10 s each on 4 vCPUs (AMD EPYC), summing to 55 s.", "VASP, optB88-vdW relaxation in a fixed cell for the elastic constants, 6 runs (4 atoms, 19×19×19 k-mesh): from 29 min (3 steps) to 52 min (4 steps) on 16 vCPUs (AMD EPYC), summing to 3.9 h.", "Together these used 63 vCPU-hours."]}}